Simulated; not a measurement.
{"formula": "AgFeF4", "space_group": "Cmcm", "property": "magnetic ordering temperature, exchange couplings and magnons", "method": {"name": "r²SCAN+U (U = 2.5 eV on Fe) fit to collinear orders' energies, with a classical Monte Carlo", "program": "The DFT code and UppASD 6.0.2", "known_error": "On oxides and fluorides with a U it was mostly too low, and came within a quarter of the measured ordering temperature for 7 of 9 in our first test but only 1 of 11 in a second, where it gave 0.1 to 2 times the measured one, and it was far too high for a ferromagnetic iodide."}, "notes": ["The couplings are from the energies of collinear orders, with the relaxed crystal held. 15 runs were made, in cells of up to 24 atoms. The k-meshes have 24 to 48 points.", "The Curie–Weiss temperature is much rougher than an ordering temperature, and can have the wrong sign where couplings compete.", "A coupling's neighbours are the number of such pairs that an atom of its first site has, on average.", "With the same couplings, quantum spins S would have mean-field and Curie–Weiss temperatures (S + 1)/S times as large as these classical ones.", "With a U the couplings and magnons may still be too strong. Classical spins order too low, which can hide that in the temperature.", "The remaining notes are on the crystal's structure and ground state.", "In our tests on five chlorides and bromides, the gap in r²SCAN with a U was up to 1.5 eV too narrow. We have tested no fluoride, whose gap may be several eV too narrow.", "r²SCAN+U can choose the wrong magnetic order, or give one to a crystal that really has none."], "caution": "Some of these results are doubtful; see the notes after them.", "values": {"neel_temperature_K": 148, "mean_field_temperature_K": 363, "curie_weiss_temperature_K": -372, "model_keeps_the_order": true, "magnon_bandwidth_meV": 38, "fastest_magnon_speed_km_per_s": 17, "mean_spins_with_what_they_induce_μB": {"Fe": 5.0}, "chief_couplings": [{"pair": "Fe–Fe", "distance_Å": 3.76, "neighbours": 2, "spins": "opposed", "J_meV": -19.3}, {"pair": "Fe–Fe", "distance_Å": 3.89, "neighbours": 2, "spins": "opposed", "J_meV": -28.1}, {"pair": "Fe–Fe", "distance_Å": 5.4, "neighbours": 4, "spins": "parallel", "J_meV": -0.17}, {"pair": "Fe–Fe", "distance_Å": 5.97, "neighbours": 4, "spins": "half opposed", "J_meV": -0.07}, {"pair": "Fe–Fe", "distance_Å": 7.06, "neighbours": 8, "spins": "half opposed", "J_meV": -0.01}, {"pair": "Fe–Fe", "distance_Å": 7.51, "neighbours": 2, "spins": "parallel", "J_meV": -0.15}]}, "structure": {"cell": {"a": 3.886, "b": 11.3, "c": 7.513}, "sites": [["Ag", "4c", 0, 0.2771, 0.25], ["Fe", "4a", 0, 0, 0], ["F", "4b", 0, 0.5, 0], ["F", "4c", 0, 0.0492, 0.25], ["F", "8f", 0, 0.1624, 0.5636]], "relaxed_in": "r²SCAN+U (U = 2.5 eV on Fe)", "starting_structure": "a calculated one, made by putting other elements into a structure from the Materials Project or the Crystallography Open Database and relaxing it with the learned potential PET-OMat"}, "ground_state": {"method": "r²SCAN+U", "program": "dft", "energy_above_hull_meV_per_atom": 11, "magnetic_order": "antiferromagnetic"}, "notes_on_the_results": {"notes": ["They are fitted to E = −Σ J e·e over pairs of unit vectors, so a positive J favours parallel spins. There are 6 couplings, out to 7.5 Å, which take in those of longer bonds. The fit misses the energies by 0.01 meV per spin, where those energies span 95 meV per spin.", "All of one atom's couplings add up to: Fe +93.9 meV. In such a sum each counts as positive where it favours this order. In the model, parallel spins lie 95 meV per spin above this order, with the structure held.", "In the model this order is stable against every small turn, so no spiral, canting or other order lies lower.", "In one direction its order has next to no stiffness, since its layers or chains are hardly coupled or since couplings cancel, and a lone layer or chain of such spins never quite orders. So the Monte Carlo's figure is only an estimate: the temperature at which the order spreads across the finite sample that was simulated, or across one of its layers. Whether and where the real crystal orders would depend on its anisotropy and on quantum fluctuations, which are left out.", "The magnons are from linear spin-wave theory without anisotropy. The long waves' speed in the slowest direction couldn't be settled."]}, "run_times": {"this_property": ["r²SCAN+U single point, 15 runs (spin-polarised): from 10 s (12 atoms, 48 k-points) to 40 s (24 atoms, 24 k-points) on 4 vCPUs (AMD EPYC), summing to 6.3 min.", "UppASD, classical Heisenberg Monte Carlo temperature scan with the model's ground state and spin waves (4 spins and 44 couplings per cell, supercells of some thousands of spins): 60 s on 16 vCPUs (AMD EPYC).", "Together these used 41 vCPU-minutes."]}}